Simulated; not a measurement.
{"formula": "KZnGaF6", "space_group": "Imma", "property": "band gap under pressure", "method": {"name": "r²SCAN, from cells of slightly less and more volume with the shape and atoms relaxed, at 0 K", "program": "dft", "known_error": "In our tests of r²SCAN on nine mostly stiff crystals without moments, the gap's dE/d ln V was on average 1.0 eV from the measured one and its dE/dP 7 meV per GPa, though a soft crystal's error per GPa can be many times that."}, "notes": ["The remaining notes are on the crystal's structure and ground state.", "The gap of a halide in r²SCAN is typically 25 to 35% too narrow, by our tests."], "caution": "Some of these results are doubtful; see the notes after them.", "structure": {"cell": {"a": 7.083, "b": 7.294, "c": 10.282}, "sites": [["K", "4e", 0, 0.25, 0.5972], ["Zn", "4c", 0.25, 0.25, 0.25], ["Ga", "4a", 0, 0, 0], ["F", "4e", 0, 0.25, 0.332], ["F", "4e", 0, 0.25, 0.9442], ["F", "16j", 0.1908, 0.0424, 0.1222]], "relaxed_in": "r²SCAN", "starting_structure": "a calculated one from the Alexandria database"}, "values": {"gap_slope_with_pressure_meV_per_GPa": 18.4, "gap_slope_with_log_volume_eV": -0.91, "least_direct_gap_slope_with_log_volume_eV": -0.91, "hydrostatic_bulk_modulus_GPa": 49.3}, "ground_state": {"method": "r²SCAN", "program": "dft", "energy_above_hull_meV_per_atom": 22, "band_gap_eV": 4.66, "magnetic_order": "none"}, "notes_on_the_results": {"notes": ["With 2% less and more volume (steps of 0.02 in ln V), and the shape and atoms relaxed, the pressure changes by +1.02 and −0.95 GPa, which is a bulk modulus of 49.3 GPa. Each 1% of volume changes a by 0.32%, b by 0.20% and c by 0.48%.", "The r²SCAN gap changes by +21 meV when squeezed and by −15 meV when stretched, so dE/d ln V is −0.91 eV and dE/dP is 18.4 meV per GPa.", "The gap stays direct, so the least direct gap has nearly the same slope.", "Its elastic constants didn't settle whether the structure is mechanically stable, and these results are for it with its symmetry kept.", "A slope of under 1 eV in the volume is within the method's error, so even its sign is unsure."]}, "run_times": {"this_property": ["r²SCAN relaxation in a fixed cell, 8 runs (18 atoms, 144 k-points): from 6 s (2 steps) to 56 s (5 steps) on 16 vCPUs, summing to 2.5 min.", "r²SCAN single point with band energies, 3 runs (18 atoms, 48 k-points, bands at 37 k-points): 8 s each on 4 vCPUs (AMD EPYC), summing to 24 s.", "Together these used 42 vCPU-minutes."]}}